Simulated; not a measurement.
{"title": "2 Sb (top layer) → Sb₂(g) + a dimer vacancy, at the two atoms of one dimer (bare Sb and bare Sb) on Si(001)-2×1, with its top layer of Sb", "sort": "desorption of a group V dimer", "process": "epitaxy on Si from the vapour, or its doping, pretreatment or contamination", "equation": "2 Sb (top layer) → Sb₂(g) + a dimer vacancy", "surface": "Si(001)-2×1, with its top layer of Sb: rows of dimers, eight to a cell. It is clean. The site is the two atoms of one dimer (Sb and Sb), which are bare.", "series": [{"series": "desorption of a group V dimer, as the reaction changes (crystal: Si; face: (001)-2×1; cover of the other sites: none; site: the two atoms of one dimer; top layers: one whole layer of the element that leaves)", "what_changes": "the reaction", "here": "2 Sb (top layer) → Sb₂(g) + a dimer vacancy, at the two atoms of one dimer (bare Sb and bare Sb)"}, {"series": "desorption of a group V dimer, as the crystal changes (reaction: 2 Sb (top layer) → Sb₂(g) + a dimer vacancy; face: (001)-2×1; cover of the other sites: none; top layers: one whole layer of the element that leaves; at the two atoms of one dimer (bare Sb and bare Sb))", "what_changes": "the crystal", "here": "Si"}, {"series": "desorption of a group V dimer, as the strain changes (reaction: 2 Sb (top layer) → Sb₂(g) + a dimer vacancy; crystal: Si; face: (001)-2×1; cover of the other sites: none; top layers: one whole layer of the element that leaves; at the two atoms of one dimer (bare Sb and bare Sb))", "what_changes": "the strain", "here": "none"}, {"series": "desorption of a group V dimer, as the top layers change (reaction: 2 Sb (top layer) → Sb₂(g) + a dimer vacancy; crystal: Si; face: (001)-2×1; cover of the other sites: none; at the two atoms of one dimer (bare Sb and bare Sb))", "what_changes": "the top layers", "here": "one whole layer of the element that leaves"}], "method": {"slab": "The slab has 7 atomic layers, and was built at the bulk's r²SCAN+rVV10 lattice constants. Its lowest two layers are held, as is the underside's ending of H. The top's reconstruction and cover were chosen, and weren't tested against others. For this record DFT relaxed all but the 64 held atoms of the slab's 144 (Si₉₆Sb₁₆H₃₂), in a periodic cell of 15.37 by 15.37 Å at 90° (2.36 nm²) that is 25 Å high.", "dft": "Plane-wave PAW DFT in our DFT code, with a cutoff of 510 eV (around which the plane waves fade out), the single k-point (0.25, 0.25), Gaussian smearing of 0.02 eV and a dipole correction. Each gas is one molecule in a box, at the same cutoff. Structures were converged on r²SCAN+rVV10's own forces, to 0.03 eV/Å unless a doubt says otherwise, by our optimiser, in which a learned potential only chooses the next point. Each energy is then a single point with a search for lower electronic states, magnetic ones included. The values in HSE06-D3(BJ), rev-vdW-DF2, RPBE and ωB97M-V are such single points on r²SCAN+rVV10's structures, and not those methods' own minima or saddles. RPBE has no dispersion term, so can put a state that dispersion binds, as it does a large adsorbed molecule, far too high.", "search": "Paths were searched with the potential PET-MAD (PET-MAD-S 1.6, learned from r²SCAN without spin), with D3(BJ) added. From 1 choice of reacting atoms it relaxed 283 poses with the bonds half made, tried to climb from 1 of them to saddles, and drove the bonds from 30 other starts, and found 27 paths, repeats included. 2 of the lowest paths were then tried in DFT. A path, or another reaction altogether, may exist.", "zero_point_terms": "They are harmonic, from the vibrations of 16 atoms at and around the reacting bonds, with all the others held. Each is for r²SCAN+rVV10's own states, and needn't suit a method whose value is between others."}, "known_errors": ["This sort of step hasn't been checked against measurements. Where 17 of our saddles' energies from the gas were set against experiments, mostly for small molecules on silicon and metals, r²SCAN+rVV10 was off by 0.38 eV on average (70% of their mean size), and too low in 16. On the same structures the error was 0.30 eV (55%) in rev-vdW-DF2, 0.28 eV (51%) in RPBE.", "In 94 random steps of this kind, a second search with two to four times the tries found a path more than 0.1 eV lower, or one with no barrier, in 6, where barriers averaged 1.0 eV. Six slower ones hadn't ended, and neither search can find a mechanism that wasn't among its routes.", "On our structures, mostly of non-metals, VASP's single points repeated 133 of r²SCAN+rVV10's barriers to 0.008 eV on average (1% of their mean size), and 159 reaction energies to 0.012 eV (1%). A finer k-mesh moved such values by under 0.01 eV on average (under 1%), and by 0.17 eV at most.", "Energies are electronic ones, extrapolated to no smearing, with no zero-point, thermal or entropy terms and no spin–orbit coupling. They hold for this slab and coverage, and the slab's size wasn't varied for this case."], "doubts": ["The two atoms are the first to leave a perfect layer, and leave a vacancy in it. So these values needn't be those that are measured as a whole layer desorbs."], "reacting_bonds": {"where_the_product's_search_began": "the two atoms leave together", "bonds_to_break": ["Sb11–Si23", "Sb11–Si27", "Sb12–Si28", "Sb12–Si24"]}, "outcome": "No path for this step was found, so the barrier is unknown. One search ended thus: “The search hadn't ended after 326 DFT calculations.” The product is the lowest that a separate search with the potential found, relaxed by DFT.", "values": [{"quantity": "barrier", "definition": "No path was found.", "eV": null}, {"quantity": "reaction energy", "definition": "The energy of the products apart less that of the surface before the step. It's negative where the step releases energy. The surface after is the lowest of 3 relaxed forms.", "eV": {"r²SCAN+rVV10": 4.97, "HSE06-D3(BJ)": 5.84, "rev-vdW-DF2": 4.28, "RPBE": 3.15, "ωB97M-V": 5.62}, "agreement": "The slab's 4 methods with dispersion agree on the sign, and span 1.56 eV, or 31% of r²SCAN+rVV10's value. RPBE, without dispersion, has the same sign as r²SCAN+rVV10.", "zero_point_term_to_add_eV": {"r²SCAN+rVV10": -0.07}}], "notes": ["HSE06-D3(BJ)'s values are less sure, since the program warned of the surface after the step (dispersion reference change).", "In ωB97M-V the atoms' moments differ much from r²SCAN+rVV10's in the leaving gas."], "states": {"about": "All of these are r²SCAN+rVV10's, unless a key names another method. An atom's number is its place in the cell, and a bonded neighbour is any atom within about 1.3 times the sum of the covalent radii, which at a saddle can be a mere contact. Energies count from the surface before the step, with any arriving gas far away. Bader's charges are left out where their basins were doubtful, and on a slab with covalent bonds between like atoms, where their signs can mislead. Löwdin's are on another scale, and are too positive by the electrons that their orbitals miss, as their mean shows. A slab's gap and edges are those of the whole thin slab at its k-points, surface states and underside included, so they aren't the material's own. Those points omit Γ, so they can overstate even the slab's gap, and serve only to compare states. Where a molecule has no bound empty level, its LUMO is a state of its box. The dipole is the whole cell's, and is positive where its positive end is on top.", "in_order": [{"state": "the surface before the step", "is": "a minimum", "energy_eV": 0.0, "lengths_Å": {"Sb11–Si23": 2.58, "Sb11–Si27": 2.58, "Sb12–Si28": 2.58, "Sb12–Si24": 2.58}, "bonded_neighbours_Å": {"Sb11": "Si27 2.58, Si23 2.58, Sb12 2.95", "Sb12": "Si24 2.58, Si28 2.58, Sb11 2.95", "Si23": "Si39 2.32, Si38 2.37, Sb11 2.58, Sb7 2.58", "Si24": "Si39 2.32, Si40 2.37, Sb8 2.58, Sb12 2.58", "Si27": "Si43 2.32, Si42 2.37, Sb11 2.58, Sb15 2.58", "Si28": "Si43 2.32, Si44 2.38, Sb16 2.58, Sb12 2.58"}, "loewdin_charges_e": {"Sb11": 0.09, "Sb12": 0.09, "Si23": 0.0, "Si24": 0.0, "Si27": 0.0, "Si28": 0.0, "mean of all atoms": 0.04}, "gap_eV": {"r²SCAN+rVV10": 1.89, "HSE06-D3(BJ)": 2.31}, "band_edges_from_the_vacuum_eV": {"r²SCAN+rVV10": {"highest_filled": -5.53, "lowest_empty": -3.64}, "HSE06-D3(BJ)": {"highest_filled": -5.73, "lowest_empty": -3.42}}, "dipole_e_Å": -0.2}, {"state": "the surface after the step", "is": "a minimum", "bonded_neighbours_Å": {"Si23": "Si39 2.35, Si38 2.38, Si27 2.67, Sb7 2.71", "Si24": "Si39 2.35, Si40 2.38, Si28 2.67, Sb8 2.71", "Si27": "Si43 2.35, Si42 2.38, Si23 2.67, Sb15 2.71", "Si28": "Si43 2.35, Si44 2.38, Si24 2.67, Sb16 2.71"}, "loewdin_charges_e": {"Si23": 0.01, "Si24": 0.01, "Si27": 0.01, "Si28": 0.01, "mean of all atoms": 0.04}, "gap_eV": {"r²SCAN+rVV10": 1.41, "HSE06-D3(BJ)": 1.8}, "band_edges_from_the_vacuum_eV": {"r²SCAN+rVV10": {"highest_filled": -5.5, "lowest_empty": -4.08}, "HSE06-D3(BJ)": {"highest_filled": -5.7, "lowest_empty": -3.89}}, "dipole_e_Å": -0.15, "other_bonds_since_the_reactants": "Si23–Si27 and Si24–Si28 formed"}, {"state": "the leaving gas", "is": "a molecule of Sb₂", "bonded_neighbours_Å": {"Sb11": "Sb12 2.48", "Sb12": "Sb11 2.48"}, "loewdin_charges_e": {"Sb11": 0.05, "Sb12": 0.05, "mean of all atoms": 0.05}, "homo_lumo_gap_eV": {"r²SCAN+rVV10": 2.58, "HSE06-D3(BJ)": 3.0}}]}, "structures": {"about": "Positions in Å of the reacting groups and the atoms that hold them, with the vacuum along +z. The slab is periodic in its plane, so two bonded atoms may be printed a cell apart. The minima and saddles are r²SCAN+rVV10's.", "the surface before the step": "Sb7 8.14 3.84 15.43; Sb8 11.09 3.84 15.43; Sb11 8.14 7.69 15.42; Sb12 11.09 7.69 15.43; Sb15 8.13 11.53 15.43; Sb16 11.08 11.53 15.42; Si23 7.80 5.77 13.74; Si24 11.42 5.77 13.74; Si27 7.80 9.61 13.74; Si28 11.42 9.61 13.74; Si38 5.77 5.76 12.51; Si39 9.61 5.77 12.29; Si40 13.45 5.76 12.51; Si42 5.77 9.61 12.51; Si43 9.61 9.61 12.29; Si44 13.45 9.61 12.51", "the surface after the step": "Sb7 8.15 4.28 15.37; Sb8 11.07 4.28 15.37; Sb15 8.15 11.09 15.37; Sb16 11.07 11.09 15.37; Si23 7.76 6.35 13.66; Si24 11.46 6.35 13.66; Si27 7.75 9.02 13.66; Si28 11.46 9.02 13.66; Si38 5.76 5.83 12.47; Si39 9.61 5.93 12.28; Si40 13.46 5.83 12.47; Si42 5.76 9.54 12.47; Si43 9.61 9.44 12.28; Si44 13.46 9.54 12.47"}, "run_times": ["relaxations with the learned potential PET-MAD and D3(BJ) (144 atoms): 37 s on 8 vCPUs (Intel Xeon).", "r²SCAN+rVV10 relaxation in our DFT code, with the learned potential PET-MAD choosing the steps, 5 runs (142 to 144 atoms): 50 to 257 s each on 16 vCPUs (AMD EPYC).", "r²SCAN+rVV10 single point in our DFT code, with a search for lower electronic states, 6 runs (142 to 144 atoms): 86 to 444 s each on 16 vCPUs (AMD EPYC).", "search for the step's paths with the learned potential PET-MAD and D3(BJ), 2 runs (144 atoms): 1,305 to 2,584 s each on 16 vCPUs (AMD EPYC, Intel Xeon).", "r²SCAN+rVV10 search for saddles and their ends in our DFT code, with the learned potential PET-MAD choosing the steps, 2 runs (144 atoms): 29,392 to 54,105 s each on 16 vCPUs (AMD EPYC, Intel Xeon).", "search for the lowest product with the learned potential PET-MAD and D3(BJ) (144 atoms): 229 s on 16 vCPUs (AMD EPYC).", "r²SCAN+rVV10 relaxation of a molecule in our DFT code, with the learned potential PET-MAD choosing the steps (2 atoms): 25 s on 8 vCPUs (Intel Xeon).", "r²SCAN+rVV10 single point of a molecule in our DFT code, with a search for lower electronic states (2 atoms): 42 s on 8 vCPUs (Intel Xeon).", "rev-vdW-DF2 single point of a molecule in our DFT code, with a search for lower electronic states (2 atoms): 21 s on 8 vCPUs (AMD EPYC).", "RPBE single point of a molecule in our DFT code, with a search for lower electronic states (2 atoms): 11 s on 8 vCPUs (AMD EPYC).", "HSE06-D3(BJ) single point of a molecule in our DFT code, with a search for lower electronic states (2 atoms): 22 s on 8 vCPUs (Intel Xeon).", "ωB97M-V single point of a molecule in our DFT code, with a search for lower electronic states (2 atoms): 202 s on 8 vCPUs (Intel Xeon).", "rev-vdW-DF2 single point in our DFT code, with a search for lower electronic states, 2 runs (142 to 144 atoms): 82 to 132 s each on 16 vCPUs (AMD EPYC, Intel Xeon).", "RPBE single point in our DFT code, with a search for lower electronic states, 2 runs (142 to 144 atoms): 71 to 74 s each on 16 vCPUs (AMD EPYC).", "HSE06-D3(BJ) single point in our DFT code, with a search for lower electronic states, 2 runs (142 to 144 atoms): 22 to 28 s each on one H200.", "ωB97M-V single point in our DFT code, with a search for lower electronic states, 2 runs (142 to 144 atoms): 75 to 82 s each on one H200.", "r²SCAN+rVV10 force constants by finite differences in our DFT code, 2 runs (142 to 144 atoms): 1,038 to 1,601 s each on 16 vCPUs (AMD EPYC).", "r²SCAN+rVV10 force constants by finite differences in our DFT code (2 atoms): 28 s on 8 vCPUs (AMD EPYC)."]}